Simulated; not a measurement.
{"formula": "Sr2LuNbO6", "space_group": "P2_1/c", "property": "elastic stiffness", "method": {"name": "r²SCAN, from the stresses under strains of about 1% with the atoms relaxed, at 0 K", "program": "dft", "known_error": "In our tests of r²SCAN on semiconductors and insulators without moments, the bulk modulus was typically 6% from the measured one (167 crystals), and the shear modulus 4%, mostly too high (57)."}, "notes": ["The constants are the independent ones, in Voigt's notation, with x along a and y in the plane of a and b.", "The first three moduli are a polycrystal's, as Hill's means of Reuss's and Voigt's bounds, and they give the sound speeds and the Debye temperature. The hydrostatic bulk modulus is a single crystal's, in the limit of zero pressure. The minimum conductivity is Cahill's estimate of what vibrations alone would carry in the same solid fully disordered, at high temperature, and isn't the crystal's.", "An elastically stable crystal can still have unstable vibrations.", "The remaining notes are on the crystal's structure and ground state.", "In a wide-gap oxide of Ti, V, Nb, Ta, Mo or W, the gap in r²SCAN is typically 0 to 15% below the measured edge of absorption, by our tests."], "caution": "The crystal's structure or ground state is in some doubt; see the notes after the results.", "values": {"bulk_modulus_GPa": 154, "shear_modulus_GPa": 84.0, "young_modulus_GPa": 213, "poisson_ratio": 0.27, "elastically_stable": true, "elastic_constants_GPa": {"C11": 255, "C12": 115, "C13": 96.9, "C22": 255, "C23": 85.4, "C33": 279, "C44": 87.3, "C55": 80.4, "C66": 91.3, "C15": -1.0, "C25": 4.4, "C35": -5.3, "C46": 4.6}, "density_g_per_cm3": 6.5, "hydrostatic_bulk_modulus_GPa": 154, "bulk_modulus_bounds_GPa": [154, 154], "shear_modulus_bounds_GPa": [83.4, 84.6], "universal_anisotropy_index": 0.07, "bulk_over_shear_modulus": 1.83, "young_moduli_along_x_y_z_GPa": [189, 196, 233], "linear_compressibilities_along_x_y_z_per_TPa": [2.08, 2.25, 2.18], "longitudinal_sound_speed_km_per_s": 6.39, "transverse_sound_speed_km_per_s": 3.59, "mean_sound_speed_km_per_s": 4.0, "debye_temperature_K": 497, "minimum_lattice_thermal_conductivity_W_per_m_K": 1.3}, "structure": {"cell": {"a": 5.774, "b": 5.826, "c": 10.004, "beta": 125.1}, "sites": [["Sr", "4e", 0.2569, 0.0327, 0.7498], ["Lu", "2a", 0, 0, 0], ["Nb", "2d", 0.5, 0, 0.5], ["O", "4e", 0.1878, 0.0193, 0.2625], ["O", "4e", 0.2648, 0.7023, 0.0383], ["O", "4e", 0.3402, 0.2255, 0.0407]], "relaxed_in": "r²SCAN", "starting_structure": "a calculated one from the Materials Project"}, "ground_state": {"method": "r²SCAN", "program": "dft", "energy_above_hull_meV_per_atom": 0, "magnetic_order": "none"}, "notes_on_the_results": {"notes": ["The remaining notes are on the crystal's structure and ground state.", "Learned potentials relaxed some other structures of this formula and put them higher, and DFT didn't calculate them, so one may still be lower."]}, "run_times": {"this_property": ["r²SCAN relaxation in a fixed cell for the elastic constants, 9 runs (20 atoms, 72 k-points): from 7 s (1 step) to 34 s (5 steps) on 16 vCPUs (AMD EPYC), summing to 2.8 min."]}}